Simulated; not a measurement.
{"material": "Sn(100) on HfSiO₄(101) (zircon structure)", "family": "metal films on oxides and halides", "design": {"metal": "Sn(100)", "substrate": "HfSiO4(101)"}, "interface": "Sn(100) on HfSiO₄(101) (zircon structure)", "metal_structure": "β-tin", "model": "A clean film on a clean face, at 0 K. It is strained to a common cell with at least six of its atoms to a layer, and never to a smaller one or a multiple of that, even where the two lattices match, so it usually meets the face at many different sites. The work of adhesion is the work to part them, or twice the metal's surface energy if that is less. The contact angle follows from it by the Young–Dupré equation.", "method": "r²SCAN+rVV10 with PAW at 450 eV, in the DFT code. The learned potential PET-MAD searched for the face's reconstruction and the film's placing, and DFT relaxed the lowest that it found, with the ceramic's lower half held and the film's outer layers rigid. There is no dipole correction. Each material's crystal and surface energy, and an insulator's band edges, were calculated once beforehand, and aren't among this design's timed runs.", "check_against_measurements": {"summary": "The work of adhesion was compared with published wetting, mostly read at second hand (Harding 1970, Ogino 1973, Li 1992, Gladkikh 2015, and others). Nearly all is of liquid drops, whose works were divided by 0.78, the median ratio of the liquids' measured tensions to the calculated surface energies. On 46 pairs, changes were 0.73 J/m² off, against 0.84 for predicting none, but changes of substrate alone were no better than predicting none, and Fe, Co and Ni on silica came out about 1 J/m² too low. So the least change is supported only for a change of metal. A single contact angle, fitted to all pairs, does better, at 0.60. Pairs that reacted in the laboratory were left out, though some are allowed here, such as Ti on MgO. The angle was not scored, and the height and the barrier are unchecked. Three pairs that were found later, on Y₂O₃ and BaTiO₃, were missed by 0.4 to 0.6 J/m², and leave those figures nearly as they are. Only 16 of the listed crystals were compared, so the rest are unchecked, as are films of Sb, Bi and compounds.", "properties": {"work of adhesion": {"bar": "missed, with an error in a change of 0.73 J/m² where at most 0.45 was allowed, and 73% of signs right where 80% were needed", "least_change_taken_as_resolved": "0.8 J/m²"}}, "failed": {"a work of adhesion's change between two substrates": "an error in a change of 0.68 J/m², against a bar of 0.45 and 0.60 for predicting no change"}}, "known_limit": "The work to part is the strained film's, while the metal's surface energy is the unstrained one. The contact angle, the cap on the work of adhesion and any interface energy therefore mix the two, and may be biased where the strain changes the film's area by over 5%, as it does in this cell. The size of that bias wasn't calculated.", "caution": "Some of these results are doubtful; see the notes after them.", "work_of_adhesion_J_per_m2": 0.74, "work_to_part_J_per_m2": 0.74, "work_to_part_before_sides_relax_J_per_m2": 1.03, "work_to_part_by_PET_MAD_J_per_m2": 0.44, "given_back_as_sides_relax_J_per_m2": {"film": 0.09, "ceramic": 0.2}, "contact_angle_degrees": 75, "metal_surface_energy_J_per_m2": 0.59, "ceramic_surface_energy_mean_of_both_faces_J_per_m2": 2.01, "first_layer_above_highest_ceramic_atom_angstrom": 2.69, "first_layer_to_nearest_ceramic_atom": {"Sn–Hf": {"least_angstrom": 3.19, "mean_angstrom": 3.46, "film_atoms": 10, "film_atoms_near_the_least": 6, "near_means_within_angstrom": 0.35}, "Sn–O": {"least_angstrom": 2.21, "mean_angstrom": 3.15, "film_atoms": 10, "film_atoms_near_the_least": 1, "near_means_within_angstrom": 0.35}, "Sn–Si": {"least_angstrom": 2.94, "mean_angstrom": 4.08, "film_atoms": 10, "film_atoms_near_the_least": 1, "near_means_within_angstrom": 0.35}}, "in_the_top_angstrom_of_a_cell_of_the_bare_face": "4 O, 1 Hf and 1 Si", "area_angstrom2": 87.4, "film_principal_strains": [0.0107, -0.0659], "angle_as_laid_between_film_shortest_in_plane_bond_and_face_shortest_repeat_degrees": 15.8, "k_mesh": [5, 2, 1], "electron_barrier_with_HSE06_edges_eV": 3.65, "ceramic_HSE06_gap_on_its_mesh_eV": 7.3, "barrier_range_over_the_middle_atoms_eV": 0.92, "barrier_definition": "The bulk's HSE06 conduction edge, lined up on the electrostatic potential at the slab's middle atoms, less the slab's r²SCAN+rVV10 Fermi level. The range is the span of those atoms' line-ups. That span is between single sites of a thin, relaxed slab, and isn't the mean's error. In 173 test designs the innermost atoms alone moved the mean by at most about 0.25 eV.", "bulk_HSE06_and_r2SCAN_edges_seconds_on_16_CPUs": 36, "structure_relaxed_by_PET_MAD": {"cell_angstrom": [[5.518, 0.0, 0.0], [0.684, 15.834, 0.0], [0.0, 0.0, 30.001]], "elements": ["Hf", "Hf", "Hf", "O", "O", "O", "O", "O", "O", "O", "O", "O", "O", "O", "O", "Si", "Si", "Si", "Si", "Si", "Si", "O", "O", "O", "O", "O", "O", "O", "O", "O", "O", "O", "O", "Hf", "Hf", "Hf", "Hf", "Hf", "Hf", "O", "O", "O", "O", "O", "O", "O", "O", "O", "O", "O", "O", "Si", "Si", "Si", "Si", "Si", "Si", "O", "O", "O", "O", "O", "O", "O", "O", "O", "O", "O", "O", "Hf", "Hf", "Hf", "Sn", "Sn", "Sn", "Sn", "Sn", "Sn", "Sn", "Sn", "Sn", "Sn", "Sn", "Sn", "Sn", "Sn", "Sn", "Sn", "Sn", "Sn", "Sn", "Sn", "Sn", "Sn", "Sn", "Sn", "Sn", "Sn", "Sn", "Sn", "Sn", "Sn", "Sn", "Sn", "Sn", "Sn", "Sn", "Sn", "Sn", "Sn", "Sn", "Sn"], "positions_angstrom": [[0.787, 1.461, 5.626], [4.694, 6.739, 5.626], [3.083, 12.017, 5.626], [1.772, 3.197, 5.501], [5.679, 8.475, 5.501], [4.068, 13.753, 5.501], [3.321, 5.29, 5.5], [1.71, 10.568, 5.5], [4.933, 0.012, 5.5], [4.683, 2.662, 5.895], [3.071, 7.94, 5.895], [1.46, 13.218, 5.895], [2.343, 0.309, 6.289], [0.731, 5.587, 6.289], [4.638, 10.865, 6.289], [2.073, 4.594, 6.246], [0.462, 9.872, 6.246], [4.368, 15.15, 6.246], [4.738, 2.62, 7.476], [3.127, 7.898, 7.476], [1.516, 13.176, 7.476], [0.556, 1.631, 7.64], [4.463, 6.909, 7.64], [2.851, 12.187, 7.64], [2.191, 4.507, 7.919], [0.579, 9.785, 7.919], [4.486, 15.063, 7.919], [3.47, 2.039, 8.279], [1.858, 7.317, 8.279], [5.765, 12.595, 8.279], [4.924, 4.003, 8.279], [3.313, 9.281, 8.279], [1.701, 14.559, 8.279], [2.064, 0.515, 8.593], [0.452, 5.793, 8.593], [4.359, 11.071, 8.593], [3.147, 3.799, 9.655], [1.547, 9.064, 9.625], [5.433, 14.362, 9.641], [0.293, 0.292, 10.017], [4.235, 5.572, 10.023], [2.603, 10.848, 10.024], [1.752, 2.26, 10.011], [5.66, 7.558, 10.008], [4.058, 12.806, 10.024], [1.477, 5.122, 10.354], [5.359, 10.338, 10.321], [3.704, 15.58, 10.355], [4.645, 2.68, 10.662], [3.033, 7.948, 10.683], [1.416, 13.239, 10.688], [0.451, 1.704, 10.8], [4.373, 6.981, 10.796], [2.747, 12.263, 10.799], [1.56, 4.958, 12.003], [5.501, 10.222, 11.935], [3.85, 15.544, 12.004], [2.88, 3.99, 11.996], [1.282, 9.248, 11.978], [5.152, 14.535, 12.022], [0.52, 1.636, 12.394], [4.457, 6.971, 12.396], [2.806, 12.214, 12.401], [0.267, 4.33, 12.689], [4.215, 9.661, 12.772], [2.573, 14.919, 12.846], [3.393, 1.111, 12.73], [1.834, 6.321, 12.895], [5.679, 11.6, 12.79], [4.421, 2.857, 12.754], [2.82, 8.115, 12.774], [1.163, 13.405, 12.773], [7.906, 15.668, 15.029], [7.887, 18.776, 15.541], [7.842, 21.922, 15.265], [7.852, 25.159, 15.498], [8.411, 28.301, 15.667], [5.15, 17.063, 15.702], [5.109, 20.343, 15.586], [5.16, 23.437, 15.641], [5.264, 26.661, 14.671], [5.68, 29.83, 15.542], [4.991, 14.146, 18.477], [5.094, 17.325, 18.633], [5.188, 20.462, 18.532], [5.286, 23.65, 18.561], [5.495, 26.801, 18.656], [7.76, 15.437, 18.591], [7.87, 18.587, 18.517], [7.965, 21.768, 18.611], [8.073, 24.922, 18.425], [8.294, 28.081, 18.561], [7.758, 15.957, 21.567], [7.894, 19.124, 21.567], [8.031, 22.29, 21.567], [8.168, 25.457, 21.567], [8.305, 28.624, 21.567], [5.033, 16.749, 21.567], [5.17, 19.915, 21.567], [5.306, 23.082, 21.567], [5.443, 26.249, 21.567], [5.58, 29.416, 21.567], [4.93, 14.374, 24.501], [5.067, 17.54, 24.501], [5.204, 20.707, 24.501], [5.34, 23.874, 24.501], [5.477, 27.04, 24.501], [7.724, 15.165, 24.501], [7.86, 18.332, 24.501], [7.997, 21.499, 24.501], [8.134, 24.665, 24.501], [8.271, 27.832, 24.501]]}, "structure_relaxed_by_DFT": {"cell_angstrom": [[5.518, 0.0, 0.0], [0.684, 15.834, 0.0], [0.0, 0.0, 30.001]], "elements": ["Hf", "Hf", "Hf", "O", "O", "O", "O", "O", "O", "O", "O", "O", "O", "O", "O", "Si", "Si", "Si", "Si", "Si", "Si", "O", "O", "O", "O", "O", "O", "O", "O", "O", "O", "O", "O", "Hf", "Hf", "Hf", "Hf", "Hf", "Hf", "O", "O", "O", "O", "O", "O", "O", "O", "O", "O", "O", "O", "Si", "Si", "Si", "Si", "Si", "Si", "O", "O", "O", "O", "O", "O", "O", "O", "O", "O", "O", "O", "Hf", "Hf", "Hf", "Sn", "Sn", "Sn", "Sn", "Sn", "Sn", "Sn", "Sn", "Sn", "Sn", "Sn", "Sn", "Sn", "Sn", "Sn", "Sn", "Sn", "Sn", "Sn", "Sn", "Sn", "Sn", "Sn", "Sn", "Sn", "Sn", "Sn", "Sn", "Sn", "Sn", "Sn", "Sn", "Sn", "Sn", "Sn", "Sn", "Sn", "Sn", "Sn", "Sn"], "positions_angstrom": [[0.787, 1.461, 5.626], [4.694, 6.739, 5.626], [3.083, 12.017, 5.626], [1.772, 3.197, 5.501], [5.679, 8.475, 5.501], [4.068, 13.753, 5.501], [3.321, 5.29, 5.5], [1.71, 10.568, 5.5], [4.933, 0.012, 5.5], [4.683, 2.662, 5.895], [3.071, 7.94, 5.895], [1.46, 13.218, 5.895], [2.343, 0.309, 6.289], [0.731, 5.587, 6.289], [4.638, 10.865, 6.289], [2.073, 4.594, 6.246], [0.462, 9.872, 6.246], [4.368, 15.15, 6.246], [4.738, 2.62, 7.476], [3.127, 7.898, 7.476], [1.516, 13.176, 7.476], [0.556, 1.631, 7.64], [4.463, 6.909, 7.64], [2.851, 12.187, 7.64], [2.191, 4.507, 7.919], [0.579, 9.785, 7.919], [4.486, 15.063, 7.919], [3.47, 2.039, 8.279], [1.858, 7.317, 8.279], [5.765, 12.595, 8.279], [4.924, 4.003, 8.279], [3.313, 9.281, 8.279], [1.701, 14.559, 8.279], [2.064, 0.515, 8.593], [0.452, 5.793, 8.593], [4.359, 11.071, 8.593], [3.152, 3.794, 9.661], [1.559, 9.061, 9.638], [5.443, 14.357, 9.657], [0.309, 0.292, 10.011], [4.227, 5.581, 10.012], [2.617, 10.846, 10.015], [1.756, 2.255, 10.006], [5.671, 7.549, 10.003], [4.057, 12.806, 10.032], [1.456, 5.084, 10.316], [5.369, 10.352, 10.295], [3.732, 15.602, 10.323], [4.652, 2.679, 10.648], [3.057, 7.969, 10.666], [1.419, 13.212, 10.689], [0.457, 1.702, 10.803], [4.378, 6.986, 10.797], [2.756, 12.246, 10.819], [1.554, 4.967, 11.969], [5.514, 10.245, 11.911], [3.847, 15.547, 11.982], [2.885, 4.0, 11.966], [1.295, 9.266, 11.936], [5.173, 14.554, 11.984], [0.513, 1.647, 12.397], [4.45, 6.969, 12.397], [2.804, 12.17, 12.425], [0.277, 4.322, 12.673], [4.211, 9.656, 12.698], [2.584, 14.866, 12.725], [3.398, 1.123, 12.694], [1.812, 6.372, 12.731], [5.68, 11.626, 12.756], [4.42, 2.859, 12.746], [2.791, 8.083, 12.767], [1.196, 13.463, 12.769], [7.632, 15.827, 15.585], [7.741, 19.018, 15.518], [7.772, 22.151, 15.654], [7.716, 25.396, 15.403], [8.176, 28.497, 15.756], [4.88, 17.07, 15.6], [5.002, 20.434, 15.509], [5.063, 23.52, 15.582], [5.016, 26.737, 14.519], [5.424, 29.819, 15.479], [4.851, 14.194, 18.419], [4.95, 17.38, 18.522], [5.057, 20.539, 18.45], [5.182, 23.738, 18.492], [5.372, 26.87, 18.525], [7.632, 15.487, 18.529], [7.732, 18.638, 18.473], [7.834, 21.782, 18.588], [7.97, 24.979, 18.32], [8.165, 28.103, 18.587], [7.632, 16.036, 21.482], [7.769, 19.203, 21.482], [7.906, 22.37, 21.482], [8.043, 25.536, 21.482], [8.18, 28.703, 21.482], [4.908, 16.828, 21.482], [5.044, 19.995, 21.482], [5.181, 23.161, 21.482], [5.318, 26.328, 21.482], [5.455, 29.495, 21.482], [4.805, 14.453, 24.416], [4.942, 17.62, 24.416], [5.078, 20.786, 24.416], [5.215, 23.953, 24.416], [5.352, 27.12, 24.416], [7.598, 15.244, 24.416], [7.735, 18.411, 24.416], [7.872, 21.578, 24.416], [8.009, 24.745, 24.416], [8.146, 27.911, 24.416]]}, "notes_on_the_results": {"warnings": ["The first layer has been pulled out of shape. For 1 of its 10 Sn, the nearest atom of the film's other layers is 4.02 Å away, against 3.04 Å as it was laid. Parting the film just behind that layer wasn't calculated."]}, "run_times": ["search of a film's placings with PET-MAD (112 atoms): 120 s on 16 vCPUs (AMD EPYC).", "r²SCAN+rVV10 relaxation of a slab, 5 runs (40 to 112 atoms): 53 to 642 s each on 16 vCPUs (AMD EPYC).", "r²SCAN+rVV10 levels of a slab (112 atoms): 116 s on 16 vCPUs (Intel Xeon)."]}